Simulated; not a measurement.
{"step": "CHCHCHCHCHC* → CCHCHCHCHC* + H*", "face": "RuAl(110)", "about": "Part of a network of reactions for the thermal atomic layer deposition of RuAl on itself. The slab was cut from the crystal at rev-vdW-DF2's lattice (a = 2.993 Å), and is 6.3 Å thick, with its lowest 50% of atoms held and Al and Ru outermost. In rev-vdW-DF2 its surface energy is 42% above that of the lowest face that was tried, (100), at chemical potentials midway between those of the film's equilibria with its two neighbouring solids. In rev-vdW-DF2's tests of this slab with Cl, CO and an adatom, a finer k-mesh than the energies' moved an energy of adsorption by up to 0.007 eV (0.4%), a wider cell (where the site was the same) by 0.01 eV (0.6%), and more held layers by 0.05 eV (2.7%), where the percentages are of those energies' mean size. The clean slab has no moment in rev-vdW-DF2, but r²SCAN+rVV10 has a magnetic state that is 1 meV an atom lower, which isn't used.", "method": "Plane-wave PAW DFT in our DFT code. rev-vdW-DF2 made the structures and vibrations, from starts that learned potentials proposed, and r²SCAN+rVV10, optB88-vdW and RPBE are single points on those structures. optB88-vdW is close kin to rev-vdW-DF2, so their agreement shows little, and RPBE has no dispersion, so it binds large fragments too weakly. A star marks what is adsorbed. Each fragment is alone in its cell on a clean face, where a film that grows is crowded and rough. Energies are electronic, with no zero-point energy unless they say so. The slab is Al32Ru32, with its lowest 32 atoms held, in a cell of 1.01 nm² by 25 Å, with a dipole correction. Its k-mesh is 2×2 shifted for structures and 3×3 for energies, which are extrapolated from a Gaussian smearing of 0.2 eV. Each energy had a search for lower electronic states. rev-vdW-DF2's also tested for a magnet, and the other methods have spin only where it found one. Wavenumbers are with the slab held still, so by the reduced mass the stretch of a bond to one of its atoms is too low, by up to about half where that atom is much the lighter. Reactants and products are each at their lowest found, and apart, from runs that aren't among those timed here. Atoms count as bonded within 1.22 times the sum of their covalent radii plus 0.1 Å, and hollows of different stacking aren't told apart.", "search": "The learned potential PET-MAD began 18 scans and 40 guesses with the bonds half made, and refined the lowest, which it also tried at 24 other places. Another learned potential climbed from 32 copies of the lowest tops. DFT tried 4 of the lowest paths, and a lower one may exist. Moves between sites and conformers are taken to be faster than the step. One calculator jumped between all these structures, which is the likely cause of any warning on its trajectory's energy.", "known_errors": ["Against 15 barriers of small molecules on Ru, Rh, Ir and NiAl, derived from measurements (three are those of functionals that match molecular beams, one of them RPBE), the mean absolute error was 0.41 eV (46% of the mean size) in rev-vdW-DF2, 0.50 (55%) in r²SCAN+rVV10, 0.35 (39%) in optB88-vdW and 0.16 (18%) in RPBE. On average rev-vdW-DF2 put the 7 from the gas 0.56 eV (77%) too low, the 5 splittings on the surface 0.29 eV (31%) too low and the 3 recombinations 0.28 eV (22%) too high. In rev-vdW-DF2, 29 differences between them of over 0.2 eV (0.87 on average) were 58% off, and 86% had the right sign. So rev-vdW-DF2 missed our pass mark (0.2 eV and 25%, with differences under 50% off and 85% right in sign). RPBE met it. Trends between faces are barely tested. No measured case had a halogen, a precursor or a large ligand, or was on Mo or a silicide.", "A random 162 steps were searched again on PET-MAD alone, about three times as hard and from another seed. In rev-vdW-DF2 its top was over 0.1 eV lower (about 14% of a typical barrier) in 24, and that much higher in 11. Only 10 of the lower ones were converged saddles that lead to the products, and those were at most 0.5 eV lower.", "As a test of the program alone, VASP made r²SCAN+rVV10 single points on the same structures for 1099 steps of smaller fragments without spin. Its barriers differed from our DFT code's by a mean 0.004 eV (0.6% of their mean size), and by at most 0.03."], "outcome": "The top is a saddle that was converged on DFT's forces, with a negative curvature along its mode. DFT relaxations from its two sides gave the structures before and after it. Those could stop at 0.05 eV/Å, so either may be a shelf and no true minimum.", "top_above_the_reactants_eV": {"rev-vdW-DF2": 0.43, "r²SCAN+rVV10": 0.38, "optB88-vdW": 0.51, "RPBE": 0.45, "range": "0.13 eV, 29% of their mean size (0.13 eV without RPBE)"}, "reaction_energy_eV": {"rev-vdW-DF2": -0.31, "r²SCAN+rVV10": -0.45, "optB88-vdW": -0.24, "RPBE": -0.28, "range": "0.21 eV, 66% of their mean size (0.21 eV without RPBE)", "signs": "agree"}, "rates": {"about": "By transition-state theory, at kT/h over the highest in free energy of the top and the two sides, with no tunnelling, diffusion or count of equivalent paths. Where two fragments meet, a constant is per site, and is to be multiplied by both coverages. The adsorbate's atoms vibrate harmonically on a rigid slab, with imaginary modes and those under 50 cm⁻¹ raised to that, which understates the entropy of what is loosely bound.", "°C": [200, 300, 400], "forward": {"rev-vdW-DF2_zero_point_change_to_the_top_eV": -0.16, "rev-vdW-DF2_prefactor_over_the_top_at_300_°C_per_s": "2.0e+13", "log10_rate_constant_per_s": {"rev-vdW-DF2": [10.3, 10.9, 11.3], "r²SCAN+rVV10": [10.9, 11.4, 11.8], "optB88-vdW": [9.5, 10.3, 10.8], "RPBE": [10.1, 10.7, 11.2], "range": [1.4, 1.1, 1.0], "range_without_RPBE": [1.4, 1.1, 1.0]}}, "backward": {"rev-vdW-DF2_zero_point_change_to_the_top_eV": -0.03, "rev-vdW-DF2_prefactor_over_the_top_at_300_°C_per_s": "1.4e+13", "log10_rate_constant_per_s": {"rev-vdW-DF2": [5.5, 6.9, 7.8], "r²SCAN+rVV10": [4.6, 6.1, 7.2], "optB88-vdW": [5.4, 6.8, 7.8], "RPBE": [5.6, 7.0, 7.9], "range": [1.0, 0.9, 0.7], "range_without_RPBE": [0.9, 0.8, 0.6]}}}, "in_rev-vdW-DF2": {"apart": {"CHCHCHCHCHC*": "C to 1 Al and 2 Ru (×2); C to 1 Ru (×2); C to 1 Al and 1 Ru (×2)", "CCHCHCHCHC*": "C to 1 Al and 2 Ru (×2); C to 1 Ru (×4)", "H*": "H to 2 Ru"}, "along_the_path": {"before": {"eV_against_the_top_on_the_structures_mesh": -0.44, "parting_C10–H11_Å": 1.11, "bonded": "C to 1 Al and 2 Ru (×2); C to 1 Ru (×2); C to 1 Al and 1 Ru (×2)"}, "top": {"eV_against_the_top_on_the_structures_mesh": 0.0, "parting_C10–H11_Å": 1.46, "bonded": "C to 2 Ru; C to 1 Ru (×3); C to 1 Al and 1 Ru; C to 1 Al and 2 Ru; H to 1 Ru"}, "after": {"eV_against_the_top_on_the_structures_mesh": -0.74, "parting_C10–H11_Å": 2.88, "bonded": "C to 2 Ru (×2); C to 1 Ru (×3); C to 1 Al and 1 Ru; H to 2 Ru"}}, "at_the_top": {"bonds_to_the_slab_Å": {"C1–Ru(s)": [1.87, 2.09], "C2–Ru(s)": [2.16], "C4–Ru(s)": [2.33], "C6–Ru(s)": [2.36], "C6–Al(s)": [2.53], "C8–Ru(s)": [2.18], "C10–Ru(s)": [1.87, 2.09], "C10–Al(s)": [2.49], "H11–Ru(s)": [1.71]}, "own_bonds_Å": {"C1–C2": 1.42, "C2–C4": 1.45, "C4–C6": 1.52, "C6–C8": 1.45, "C8–C10": 1.41}, "bader_charge_e": -1.59, "bader_charges_e": {"C1": -0.65, "C2": -0.08, "C4": -0.2, "C6": -0.22, "C8": -0.06, "C10": -0.59}, "work_function_eV": {"clean": 4.91, "with_it": 4.16}, "d_band_centre_of_the_bonded_atoms_when_clean_eV": -0.83, "largest_move_of_a_slab_atom_Å": 0.22, "wavenumbers_cm-1": "756i 119 204 217 245 291 326 353 372 440 469 486 541 600 645 765 783 843 924 943 1070 1127 1188 1201 1254 1320 1347 1366 1760 2992 3002 3032 3036", "structure_Å": "C1 0.00 0.00 1.38; C2 0.78 0.82 2.23; H3 0.32 1.49 2.96; C4 2.21 0.79 2.04; H5 2.74 1.61 2.55; C6 2.99 -0.50 2.04; H7 2.47 -1.33 2.54; C8 4.42 -0.46 2.27; H9 4.91 -1.09 3.03; C10 5.14 0.43 1.44; H11 6.15 1.39 1.86; Ru(s) -0.78 -1.11 0.09; Ru(s) 0.98 1.38 0.15; Al(s) 1.82 -1.16 -0.10; Ru(s) 4.34 -1.03 0.17; Al(s) 3.50 1.50 -0.10; Ru(s) 6.11 1.39 0.16"}}, "run_times": ["a search for a fragment's poses with the learned potential PET-MAD (75 atoms): 546 s on 16 vCPUs (AMD EPYC).", "a search for a step's saddles with the learned potential PET-MAD (75 atoms): 335 s on 16 vCPUs (AMD EPYC).", "rev-vdW-DF2 search for a saddle and its ends in our DFT code, with the learned potential PET-MAD choosing the steps, 2 runs (75 atoms): 609 to 1,016 s each on 16 vCPUs (AMD EPYC, Intel Xeon).", "rev-vdW-DF2 relaxation of a slab in our DFT code (64 atoms): 22 s on 16 vCPUs (AMD EPYC).", "rev-vdW-DF2 single point on a slab in our DFT code, with a search for lower electronic states, 3 runs (64 to 75 atoms): 15 to 615 s each on 16 vCPUs (AMD EPYC, Intel Xeon).", "r²SCAN+rVV10 single point on a slab in our DFT code, with a search for lower electronic states, 2 runs (64 to 75 atoms): 87 to 202 s each on 16 vCPUs (AMD EPYC, Intel Xeon).", "optB88-vdW single point on a slab in our DFT code, with a search for lower electronic states, 2 runs (64 to 75 atoms): 29 to 72 s each on 16 vCPUs (AMD EPYC, Intel Xeon).", "RPBE single point on a slab in our DFT code, with a search for lower electronic states, 2 runs (64 to 75 atoms): 24 to 26 s each on 16 vCPUs (AMD EPYC).", "searches for saddles and their ends with a learned potential, and not DFT (75 atoms): 16 s on one shared H100.", "rev-vdW-DF2 force constants of an adsorbate by finite differences in our DFT code, 2 runs (75 atoms): 384 to 416 s each on 16 vCPUs (AMD EPYC, Intel Xeon)."]}